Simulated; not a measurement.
{"formula": "VW4Mo2", "space_group": "P-1", "property": "Bader charges", "method": {"name": "r²SCAN, with Bader's analysis of the density", "program": "our DFT code", "known_error": "In our tests on over 100 crystals, our DFT code's and VASP's mean charges of an element differed by 0.01 e in the median, and by about 0.3 e at most, in perchlorates, where our DFT code's match a calculation with all the electrons."}, "notes": ["A Bader charge is not an oxidation state: in a salt it's usually smaller, and in an alloy it also counts how the atoms share the space.", "Our own script averages the atoms' charges, and gives any maximum of the density on a bond between two like atoms of a non-metal or metalloid to those atoms.", "Electrons between the atoms, as in an electride, count as an atom's unless the density has a maximum there.", "The values leave out spin–orbit coupling."], "structure": {"cell": {"a": 2.725, "b": 6.831, "c": 6.834, "alpha": 118.24, "beta": 97.66, "gamma": 97.63}, "sites": [["V", "1a", 0, 0, 0], ["W", "2i", 0.1455, 0.858, 0.5747], ["W", "2i", 0.4321, 0.5745, 0.7168], ["Mo", "2i", 0.2839, 0.717, 0.1421]], "relaxed_in": "r²SCAN", "starting_structure": "a calculated one from the Alexandria database"}, "values": {"mean_charges_e": {"V": 0.78, "W": -0.2, "Mo": 0.01}, "mean_basin_volumes_Å3": {"V": 10.7, "W": 16.7, "Mo": 15.4}}, "ground_state": {"method": "r²SCAN", "program": "our DFT code", "energy_above_hull_meV_per_atom": 14, "magnetic_order": "none"}, "run_times": {"this_property": ["Our DFT code, r²SCAN single point with Bader charges (7 atoms, 882 k-points): 23 s on 16 vCPUs (AMD EPYC)."]}}